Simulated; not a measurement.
{"formula": "NbI5", "space_group": "P-1", "property": "relaxed structure and ground state", "method": {"name": "BLYP", "program": "dft", "in_general": "The crystal is relaxed with density functional theory in a plane-wave PAW code, using BLYP, a GGA functional, with spin. DFT starts from a learned potential's guess (PET-MAD or PET-OMat) where that lies near the starting structure, and from the starting structure too where the guess goes far. A few collinear magnetic orders are tried wherever a moment survives, and the relaxation keeps the starting symmetry unless such an order lowers it. All this is at 0 K, for perfectly ordered crystals, without zero-point energy, spin–orbit coupling, a Hubbard U or long-range dispersion forces.", "caveats": ["Spin–orbit coupling, which is left out, may narrow this gap. In our tests on 207 iodides, pooled over methods from PBE and r²SCAN to hybrids and G₀W₀, it took 0.2 eV off the gap in the median, and up to 0.5."]}, "caution": "Some of these results are doubtful; see the notes after them.", "values": {"volume_Å3_per_atom": 185.4, "density_g_per_cm3": 1.09, "formation_energy_eV_per_atom": -0.519, "band_gap_eV": 1.03, "least_direct_gap_eV": 1.03, "magnetic_order": "none"}, "structure": {"cell": {"a": 12.702, "b": 13.576, "c": 16.22, "alpha": 113.28, "beta": 89.48, "gamma": 117.58}, "sites": [["Nb", "2i", 0.0643, 0.1422, 0.1578], ["I", "2i", 0.0565, 0.8808, 0.7067], ["I", "2i", 0.0531, 0.7533, 0.8884], ["I", "2i", 0.1453, 0.1064, 0.9768], ["I", "2i", 0.17, 0.0117, 0.1755], ["I", "2i", 0.274, 0.3613, 0.2404]], "relaxed_in": "BLYP", "starting_structure": "a measured one from the Crystallography Open Database", "before_relaxation": {"space_group": "P-1", "cell": {"a": 6.977, "b": 7.591, "c": 10.322, "alpha": 109.07, "beta": 90.93, "gamma": 116.17}, "sites": [["Nb", "2i", 0.1066, 0.2243, 0.2242], ["I", "2i", 0.0781, 0.8134, 0.5585], ["I", "2i", 0.1271, 0.6116, 0.8508], ["I", "2i", 0.2483, 0.1893, 0.9545], ["I", "2i", 0.3154, 0.0051, 0.2512], ["I", "2i", 0.4618, 0.5921, 0.3364]]}}, "measured": ["The calculation began from the structure of COD 7221145 (Zeitschrift für Naturforschung B 35, 12, 1980)."], "notes_on_the_results": {"notes": ["Relaxed NbI₅: space group P-1, 12 atoms in the primitive cell, 185.40 Å³ per atom, 1.09 g/cm³", "Neighbours: Nb has 6 I at 2.70 to 3.03 Å [NbI₆ octahedron, uneven bonds, angles 77 to 106°]. I1 has 1 Nb at 2.71 Å. I2 has 1 Nb at 2.76 Å. I3 has 2 Nb at 3.03 Å (103° apart). I4 has 1 Nb at 2.76 Å. I5 has 1 Nb at 2.70 Å.", "The strongest bonds, judged by their lengths, form separate Nb₂I₁₀ groups.", "DFT ends in this structure from a learned potential's guess, which lay near the starting structure.", "Formation energy: −0.519 eV per atom, from bcc Nb (space group Im-3m) and solid I₂ (space group Cmce).", "Magnetism: no moments survive from a start with parallel spins.", "Band gap (BLYP): 1.03 eV, direct, at the zone-boundary point k = (0, 0.5, 0). The valence bands are as high at the zone-boundary point k = (0.5, −0.5, 0.5), to within 0.01 eV. The conduction bands are as low at the zone-boundary point k = (0, 0, 0.5), to within 0.01 eV. Spin–orbit coupling, which is left out, may narrow this gap. In our tests on 207 iodides, pooled over methods from PBE and r²SCAN to hybrids and G₀W₀, it took 0.2 eV off the gap in the median, and up to 0.5. Here k is in the reciprocal axes of the conventional cell."], "on_the_method": {"caveats": ["Its layers, chains or molecules are all but unbound in this functional, so its volume probably depends on where the relaxation stopped."]}}, "run_times": {"this_calculation": ["BLYP single point (12 atoms, 24 k-points, spin-polarised): 26 s on 4 vCPUs (AMD EPYC).", "BLYP relaxation, 3 runs (12 atoms): from 17 s (12 k-points, 2 steps) to 2.8 min (48 k-points, 26 steps) on 16 vCPUs, summing to 3.4 min.", "BLYP single point with band energies, 2 runs (12 atoms, 8 k-points): 37 s (bands at 66 k-points) and 41 s (bands at 52 k-points) on 16 vCPUs.", "Together these used 77 vCPU-minutes."]}}